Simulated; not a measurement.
{"material": "amorphous SiO₂/largely crystalline HfO₂ with an oxide layer of 75% Be and 25% Li", "family": "dipole layers between amorphous silica and largely crystalline hafnia", "design": {"dopant": "Li", "codopant": "Be", "share": 75}, "added_cations_1e14_per_cm2": {"Be": 5.44, "Li": 1.81}, "method": "Learned potentials made this structure. NEP89 quenched the two films, and PET-MAD relaxed them, and then, with every mass set to 25 u, melted the middle of the stack at 5000 K, held it at 3200 K for 4.5 ps, cooled it to 1400 K in 9 ps and then to 100 K, and relaxed it. r²SCAN at 500 eV (PAW, Γ point, dipole correction) then relaxed it for up to 12 steps, towards 0.12 eV/Å. Atoms tagged 0 stayed where the potentials put them, and those tagged 2 moved as one body. The undoped stacks' and crystalline oxides' values were calculated beforehand in the DFT code, with the same PAW files. A threshold shift is the vacuum step of a blank, which is the same stack with a layer of HfO₂, less this stack's.", "check_against_measurements": "This method missed its check: for six elements, differences between mean shifts were 0.32 V off, where 0.25 was allowed and predicting no change gives 0.44. That supports a large change's direction, and not its size. The other quantities are unchecked. No measured shift was compared for Be. No measured shift was compared for Li.", "limits": "There is no silicon channel, gate metal or fixed charge, and the layer was put at the interface by hand. The potentials have no explicit long-range electrostatics. PET-MAD's energies favour large dipoles more than r²SCAN's do, so it probably exaggerates differences between layers. The slab's free faces can set its gap. The melt's height is fixed by an assumed volume for each oxide, which the added thickness mostly repeats.", "note": "This is one small glass. Its step scatters from glass to glass by 0.6 to 1.2 V, depending on the layer, so only the mean of many is a prediction. A state's shares are as the DFT code divides it among the atoms, and another division would give other shares.", "zero_of_the_shifts": "The blank only adds HfO₂ to HfO₂, which should shift nothing, yet its vacuum step lies 0.26 ± 0.05 V from that of the stack with no layer, for an unknown cause. So the zero of these shifts is unsure by about that much, and those from the blank were mostly more negative than the measured ones. This layer's mean shift is negative from the blank and positive from the stack with no layer, so the calculation doesn't show which way it moves a threshold.", "threshold_shift_of_all_cells_V": {"mean": -0.21, "standard_error": 0.079, "cells": 128, "mean_from_the_stack_with_no_layer": 0.055}, "r2SCAN": {"vacuum_step_hafnia_less_silica_eV": 0.023, "slab_gap_eV": 3.911, "highest_filled_state_shares": {"Si": 0.0, "O": 0.95, "Hf": 0.05, "Be": 0.0, "Li": 0.0}, "lowest_empty_state_shares": {"Si": 0.11, "O": 0.53, "Hf": 0.32, "Be": 0.02, "Li": 0.02}, "threshold_shift_V": -2.425, "largest_force_left_eV_per_angstrom": 0.112, "dopants": {"Be": {"effective_coordination_number": 3.55, "oxygen_bond_angstrom": 1.614, "share_of_its_oxygens_on_Si": 0.65, "share_of_its_oxygens_on_Hf": 0.59}, "Li": {"effective_coordination_number": 3.26, "oxygen_bond_angstrom": 2.044, "share_of_its_oxygens_on_Si": 0.57, "share_of_its_oxygens_on_Hf": 0.71}}, "Si_O_Si_bridges": 40, "oxygens_on_one_Si": 17, "O_O_bonds": 0}, "structure_from_the_learned_potentials": {"cell_angstrom": [10.5, 10.5, 27.0], "elements": "Si O O O O O Si Si Si O O Si O O O O Si O Si O O Si Si O O O Si O O Si O O Si Si O Si O Si O O Si Si Si O O O O O Si O O O O O O O O O Si O O O Si O Si O Si O O O Si O Hf Hf Hf O O O O O O O O O O O O Hf Hf Hf O O Hf Hf Hf O Hf Hf O Hf Hf O O O O O Hf O O O Hf Hf O Hf O O O Hf O Hf O O O O O O O O Hf O O O O O O Hf Hf Hf O Hf O O O O O O Be Li O Be Be O Be Be Li Be O O O", "tags": "111000101110100101011000000101000111100011001001010100101011011010010101222211222112211111121122212121211122111121112212211112222212212122211122111111111111111", "positions_angstrom": [[7.843, 8.637, 11.004], [9.145, 5.447, 9.659], [7.162, 9.056, 9.568], [1.648, 9.165, 5.45], [3.771, 7.743, 5.072], [7.476, 1.032, 5.713], [1.938, 1.118, 14.984], [8.667, 5.42, 8.126], [6.389, 10.396, 15.208], [8.589, 4.49, 12.548], [6.734, 3.552, 10.921], [5.131, 8.196, 5.859], [6.659, 2.93, 13.588], [7.151, 5.95, 8.006], [3.136, 3.356, 7.015], [2.462, 10.082, 14.459], [9.757, 3.975, 6.104], [7.548, 9.794, 12.013], [4.71, 3.02, 6.987], [0.792, 2.74, 11.277], [1.742, 4.303, 9.215], [0.182, 9.459, 6.066], [2.316, 7.725, 5.768], [6.136, 0.165, 7.735], [9.752, 8.157, 5.729], [8.655, 4.036, 7.292], [6.038, 0.501, 6.176], [8.49, 1.809, 12.212], [9.465, 2.635, 5.299], [1.524, 4.153, 10.866], [4.958, 1.707, 6.049], [1.26, 6.576, 5.349], [10.224, 6.617, 5.914], [1.213, 1.383, 12.103], [4.631, 2.124, 10.965], [5.898, 2.52, 9.974], [4.24, 3.351, 13.379], [5.891, 5.716, 7.017], [1.317, 1.88, 8.317], [0.708, 3.971, 6.821], [6.254, 10.366, 9.296], [3.1, 8.064, 11.239], [0.189, 0.71, 8.476], [9.818, 6.382, 7.485], [4.671, 0.758, 12.991], [0.458, 9.828, 7.642], [9.933, 0.17, 5.35], [4.814, 10.3, 10.068], [9.016, 1.282, 6.066], [4.659, 0.049, 17.262], [6.062, 6.858, 5.843], [0.04, 0.247, 9.97], [9.345, 1.273, 7.687], [4.539, 5.926, 7.909], [3.652, 7.601, 9.772], [2.402, 7.455, 7.378], [9.529, 8.468, 10.794], [9.585, 5.311, 5.176], [7.662, 3.169, 12.309], [2.996, 4.257, 11.523], [4.741, 8.423, 7.43], [2.56, 0.91, 11.334], [0.263, 9.495, 10.965], [5.104, 2.772, 8.532], [4.137, 0.448, 11.435], [5.697, 9.625, 5.353], [1.774, 3.389, 7.886], [0.382, 10.42, 12.313], [5.662, 4.224, 6.418], [3.179, 6.91, 12.331], [3.788, 7.325, 8.185], [6.893, 1.263, 9.83], [4.259, 4.489, 21.488], [7.759, 9.742, 21.506], [6.008, 1.825, 20.391], [7.759, 0.71, 20.114], [4.153, 7.519, 16.305], [6.871, 7.434, 15.972], [6.01, 8.447, 21.875], [4.26, 3.236, 19.903], [7.762, 8.491, 19.921], [1.065, 4.536, 16.994], [2.658, 2.054, 18.242], [6.006, 5.636, 21.921], [6.005, 0.39, 21.927], [4.053, 4.865, 17.21], [6.14, 2.052, 18.297], [0.855, 8.504, 14.257], [4.463, 2.017, 17.114], [3.921, 8.839, 17.832], [7.22, 10.026, 16.588], [4.259, 0.709, 20.106], [9.288, 6.088, 11.695], [0.902, 2.754, 17.702], [4.258, 9.743, 21.503], [0.758, 0.71, 20.107], [0.758, 4.49, 21.494], [5.833, 5.688, 16.657], [4.261, 8.488, 19.92], [3.773, 5.348, 13.466], [7.757, 4.489, 21.492], [5.672, 1.392, 15.252], [2.508, 0.393, 21.924], [5.321, 9.279, 14.613], [3.11, 1.986, 15.606], [2.152, 9.691, 17.643], [2.51, 7.079, 20.4], [9.505, 3.197, 21.867], [7.529, 5.145, 17.55], [9.505, 9.71, 17.543], [2.521, 5.913, 16.679], [0.612, 8.492, 17.812], [9.512, 8.449, 21.877], [7.739, 8.216, 17.656], [9.5, 2.166, 18.169], [2.289, 5.508, 14.67], [7.759, 5.964, 20.108], [9.508, 1.828, 20.395], [0.701, 5.471, 11.195], [9.51, 7.08, 20.402], [2.51, 5.638, 21.921], [10.328, 7.089, 13.277], [9.434, 7.254, 18.235], [5.966, 7.371, 18.296], [2.368, 7.187, 18.281], [2.51, 3.197, 21.859], [0.754, 3.237, 19.909], [9.51, 0.392, 21.928], [2.509, 1.826, 20.39], [7.758, 3.237, 19.906], [0.659, 1.346, 16.064], [9.508, 5.637, 21.921], [0.76, 5.962, 20.107], [0.998, 7.522, 15.965], [0.759, 8.488, 19.92], [7.657, 3.219, 17.733], [0.759, 9.744, 21.502], [6.009, 7.08, 20.4], [6.007, 3.195, 21.86], [9.136, 0.509, 16.043], [6.023, 3.606, 16.222], [5.214, 6.134, 14.563], [4.26, 5.962, 20.103], [2.509, 8.45, 21.874], [10.084, 9.716, 14.855], [7.743, 0.238, 14.345], [4.079, 9.913, 13.707], [0.379, 5.69, 14.579], [1.411, 1.859, 13.622], [3.91, 3.12, 11.926], [7.999, 0.485, 12.802], [1.57, 8.558, 10.878], [5.424, 7.716, 15.189], [6.842, 2.711, 15.173], [0.494, 5.986, 9.22], [5.201, 2.131, 13.753], [7.576, 7.13, 11.469], [3.803, 9.314, 12.066], [8.214, 2.357, 15.926]]}, "structure_after_r2SCAN": {"cell_angstrom": [10.5, 10.5, 27.0], "elements": "Si O O O O O Si Si Si O O Si O O O O Si O Si O O Si Si O O O Si O O Si O O Si Si O Si O Si O O Si Si Si O O O O O Si O O O O O O O O O Si O O O Si O Si O Si O O O Si O Hf Hf Hf O O O O O O O O O O O O Hf Hf Hf O O Hf Hf Hf O Hf Hf O Hf Hf O O O O O Hf O O O Hf Hf O Hf O O O Hf O Hf O O O O O O O O Hf O O O O O O Hf Hf Hf O Hf O O O O O O Be Li O Be Be O Be Be Li Be O O O", "tags": "111000101110100101011000000101000111100011001001010100101011011010010101222211222112211111121122212121211122111121112212211112222212212122211122111111111111111", "positions_angstrom": [[7.714, 8.557, 10.957], [9.101, 5.427, 9.658], [6.968, 8.968, 9.554], [1.648, 9.165, 5.45], [3.771, 7.743, 5.072], [7.476, 1.032, 5.713], [1.655, 1.111, 14.906], [8.667, 5.42, 8.126], [6.102, 10.349, 15.173], [8.464, 4.411, 12.597], [6.677, 3.489, 10.916], [5.131, 8.196, 5.859], [6.466, 2.835, 13.529], [7.151, 5.95, 8.006], [3.136, 3.356, 7.015], [2.205, 10.074, 14.405], [9.757, 3.975, 6.104], [7.484, 9.72, 11.971], [4.71, 3.02, 6.987], [0.596, 2.679, 11.165], [1.649, 4.315, 9.199], [0.182, 9.459, 6.066], [2.316, 7.725, 5.768], [6.136, 0.165, 7.735], [9.752, 8.157, 5.729], [8.655, 4.036, 7.292], [6.038, 0.501, 6.176], [8.394, 1.73, 12.258], [9.465, 2.635, 5.299], [1.361, 4.091, 10.833], [4.958, 1.707, 6.049], [1.26, 6.576, 5.349], [10.224, 6.617, 5.914], [1.011, 1.312, 11.999], [4.508, 2.097, 10.927], [5.821, 2.469, 9.992], [4.058, 3.308, 13.347], [5.891, 5.716, 7.017], [1.317, 1.88, 8.317], [0.708, 3.971, 6.821], [6.12, 10.315, 9.294], [2.93, 8.017, 11.17], [0.189, 0.71, 8.476], [9.818, 6.382, 7.485], [4.45, 0.714, 12.93], [0.458, 9.828, 7.642], [9.933, 0.17, 5.35], [4.646, 10.276, 10.003], [9.016, 1.282, 6.066], [4.305, 0.003, 17.168], [6.062, 6.858, 5.843], [-0.051, 0.233, 9.954], [9.345, 1.273, 7.687], [4.539, 5.926, 7.909], [3.628, 7.571, 9.764], [2.402, 7.455, 7.378], [9.38, 8.41, 10.643], [9.585, 5.311, 5.176], [7.548, 3.085, 12.331], [2.832, 4.182, 11.478], [4.741, 8.423, 7.43], [2.386, 0.914, 11.231], [0.128, 9.399, 10.863], [5.104, 2.772, 8.532], [3.948, 0.415, 11.368], [5.697, 9.625, 5.353], [1.774, 3.389, 7.886], [0.291, 10.263, 12.246], [5.662, 4.224, 6.418], [2.954, 6.868, 12.256], [3.788, 7.325, 8.185], [6.772, 1.174, 9.896], [3.905, 4.416, 21.384], [7.405, 9.668, 21.402], [5.654, 1.751, 20.288], [7.405, 0.636, 20.01], [3.814, 7.481, 16.189], [6.555, 7.407, 15.89], [5.656, 8.374, 21.772], [3.906, 3.163, 19.8], [7.408, 8.418, 19.817], [0.746, 4.501, 16.89], [2.302, 2.009, 18.13], [5.652, 5.563, 21.817], [5.651, 0.317, 21.824], [3.758, 4.819, 17.117], [5.807, 1.996, 18.192], [0.604, 8.531, 14.187], [4.124, 1.977, 17.052], [3.587, 8.786, 17.732], [6.907, 9.993, 16.562], [3.905, 0.635, 20.002], [9.135, 6.003, 11.708], [0.556, 2.739, 17.631], [3.904, 9.67, 21.399], [0.404, 0.637, 20.003], [0.404, 4.417, 21.39], [5.542, 5.644, 16.557], [3.907, 8.415, 19.816], [3.51, 5.289, 13.4], [7.403, 4.415, 21.388], [5.398, 1.347, 15.193], [2.154, 0.32, 21.82], [5.031, 9.244, 14.554], [2.837, 1.985, 15.49], [1.811, 9.617, 17.539], [2.156, 7.006, 20.297], [9.151, 3.124, 21.763], [7.221, 5.106, 17.468], [9.196, 9.651, 17.48], [2.23, 5.858, 16.586], [0.286, 8.409, 17.716], [9.158, 8.376, 21.773], [7.412, 8.17, 17.587], [9.162, 2.076, 18.06], [2.017, 5.451, 14.574], [7.405, 5.891, 20.004], [9.154, 1.754, 20.292], [0.561, 5.401, 11.228], [9.156, 7.007, 20.298], [2.156, 5.564, 21.817], [10.117, 7.1, 13.182], [9.097, 7.188, 18.13], [5.619, 7.31, 18.194], [2.032, 7.116, 18.179], [2.156, 3.124, 21.755], [0.4, 3.164, 19.806], [9.156, 0.319, 21.824], [2.155, 1.753, 20.286], [7.404, 3.164, 19.802], [0.371, 1.338, 15.968], [9.154, 5.564, 21.818], [0.406, 5.888, 20.004], [0.693, 7.468, 15.848], [0.405, 8.414, 19.816], [7.325, 3.174, 17.648], [0.404, 9.671, 21.398], [5.655, 7.006, 20.296], [5.653, 3.122, 21.757], [8.854, 0.478, 16.022], [5.734, 3.57, 16.122], [4.94, 6.11, 14.462], [3.906, 5.889, 19.999], [2.155, 8.376, 21.77], [9.819, 9.713, 14.795], [7.463, 0.166, 14.315], [3.815, 9.904, 13.67], [0.101, 5.716, 14.602], [1.14, 1.808, 13.514], [3.772, 3.078, 11.892], [7.845, 0.404, 12.811], [1.423, 8.46, 10.656], [5.114, 7.676, 15.116], [6.566, 2.65, 15.121], [0.445, 6.069, 9.317], [4.98, 2.069, 13.707], [7.442, 7.056, 11.431], [3.559, 9.295, 11.994], [7.924, 2.313, 15.856]]}, "run_times": ["melt and quench of 2 cells with the learned potential PET-MAD, 64 runs (159 atoms): 2,230 to 5,603 s each on 4 vCPUs (AMD EPYC, Intel Xeon).", "r²SCAN relaxation, 128 runs (159 atoms): 107 to 1,411 s each on 16 vCPUs (AMD EPYC, Intel Xeon).", "HSE06 single point, 4 runs (159 atoms): 487 to 757 s each on 16 vCPUs (AMD EPYC, Intel Xeon)."]}